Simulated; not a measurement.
{"formula": "Sr3CaSb2", "space_group": "Immm", "property": "relaxed structure and formation energy", "method": {"name": "r²SCAN+rVV10", "program": "dft"}, "notes": ["A learned potential took the relaxation's first steps, and DFT finished it. No distortion of lower symmetry was looked for, except any that an order of spins or orbitals brings, so the crystal may be unstable against one.", "The values with spin–orbit coupling rest on a further run, with no atom moved. All the others leave it out.", "The hull is built from a list of measured and predicted phases of these elements, in the same method. Most of those were relaxed by a learned potential and then loosely by DFT, which in a few left the potential's cell as it was.", "A label such as Sr1 counts that element's sites, in the structure's order.", "The formation energy is relative to fcc Sr (ferromagnetic in r²SCAN+rVV10, unlike the real metal; the moments lower that metal by about 8 meV per Sr atom), fcc Ca and rhombohedral Sb.", "Our list of phases has no other structure of this formula, so none was compared."], "caution": "Some of these results are doubtful; see the notes after them.", "structure": {"cell": {"a": 4.932, "b": 4.966, "c": 17.505}, "sites": [["Sr", "2a", 0, 0, 0], ["Sr", "4j", 0.5, 0, 0.1761], ["Ca", "2c", 0.5, 0.5, 0], ["Sb", "4j", 0.5, 0, 0.3668]], "relaxed_in": "r²SCAN+rVV10", "before_relaxation": {"source": "a calculated one from the Alexandria database", "space_group": "Immm", "cell": {"a": 4.969, "b": 5.008, "c": 17.639}, "sites": [["Sr", "2a", 0, 0, 0], ["Sr", "4j", 0.5, 0, 0.1763], ["Ca", "2c", 0.5, 0.5, 0], ["Sb", "4j", 0.5, 0, 0.3669]]}}, "values": {"formation_energy_eV_per_atom": -1.08, "energy_above_hull_meV_per_atom": 26, "cohesive_energy_eV_per_atom": 3.35, "band_gap_eV": 0.0, "states_at_fermi_level_per_eV_per_atom": 0.21, "unenhanced_sommerfeld_coefficient_mJ_per_K2_per_mol_of_atoms": 0.49, "density_g_per_cm3": 4.23, "volume_Å3_per_atom": 35.73, "magnetic_order": "none", "formation_energy_with_spin_orbit_eV_per_atom": -1.079, "band_gap_with_spin_orbit_eV": 0.0, "states_at_fermi_level_with_spin_orbit_per_eV_per_atom": 0.21, "dimensions_of_bonding": 3, "is_polar": false, "nearest_neighbours_Å": {"Sr–Sb": 3.34, "Ca–Sb": 3.39}, "neighbours": {"Sr1": "4 Sb at 3.41 Å, 4 Ca at 3.50 Å and 4 Sr at 3.95 Å", "Sr2": "5 Sb (1 at 3.34 and 4 at 3.58 Å), 2 Sr at 3.95 Å and 2 Ca at 3.96 Å", "Ca": "4 Sb at 3.39 Å and 8 Sr (4 at 3.50 and 4 at 3.96 Å)", "Sb": "7 Sr (1 at 3.34, 2 at 3.41 and 4 at 3.58 Å) and 2 Ca at 3.39 Å"}, "lowest_mixture_of_other_formulas": [{"formula": "SrCaSb", "space_group": "I4/mmm", "share_of_atoms": 0.5, "formation_energy_eV_per_atom": -1.124, "structure_is_from": "Alexandria"}, {"formula": "Sr5Sb3", "space_group": "P6_3/mcm", "share_of_atoms": 0.444, "formation_energy_eV_per_atom": -1.224, "structure_is_from": "the Materials Project"}, {"formula": "Sr", "share_of_atoms": 0.056}], "energy_above_that_mixture_meV_per_atom": 26}, "notes_on_the_results": {"notes": ["The states at the Fermi level are averaged over about 0.1 eV. Its bands overlap so little that this average may be what gives it most of them, so they and the Sommerfeld coefficient are only rough.", "The relaxed crystal is itself among the listed phases, one from Alexandria.", "No moments survive from a start with parallel spins.", "It has no gap, as the valence and conduction bands overlap, by at least 0.03 eV.", "With spin–orbit coupling it has no gap, as the valence and conduction bands overlap by at least 0.03 eV. Without it there is none, as they overlap by at least 0.03 eV. The two overlaps come from different k-points, so a change in them needn't all be the coupling's."], "on_the_method": {"known_error": "On compounds with a large volume per atom in our tests, it missed measured formation enthalpies by 0.06 eV per atom and volumes by 1.7% on average. Its competing phases and elements may have used any of our builds. Put on one zero, their energies agreed within 0.13 meV per atom in nine of ten, but about one magnetic run in fifty ended in another state."}}, "run_times": {"relaxation_and_ground_state": ["The learned potential PET-MAD, first guess at the structure, which DFT may not use (6 atoms): 14 s on 4 vCPUs (AMD EPYC).", "r²SCAN+rVV10 single point, 3 runs (6 atoms): from 10 s (48 k-points, spin-polarised) to 14 s (147 k-points, spin-polarised, light settings) on 4 vCPUs (AMD EPYC), summing to 34 s.", "r²SCAN+rVV10 relaxation, 2 runs (6 atoms): 10 s (392 k-points, 4 steps) and 12 s (240 k-points, 5 steps) on 16 vCPUs (AMD EPYC).", "r²SCAN+rVV10 single point with band energies, 2 runs (6 atoms, 240 k-points): 8 s (bands at 222 k-points) and 15 s (bands at 636 k-points) on 16 vCPUs (AMD EPYC).", "r²SCAN+rVV10 single point with band energies, 2 runs (6 atoms, 240 k-points): 13 s (bands at 15 k-points) and 17 s (bands at 30 k-points) on 4 vCPUs (AMD EPYC).", "r²SCAN+rVV10 single point with density of states (6 atoms, 144 k-points, 1,152-point k-mesh for the density of states): 10 s on 16 vCPUs (AMD EPYC).", "r²SCAN+rVV10+SOC single point with density of states (6 atoms, 144 k-points, 1,152-point k-mesh for the density of states): 64 s on 16 vCPUs (AMD EPYC).", "r²SCAN+rVV10+SOC single point with band energies (6 atoms, 144 k-points, bands at 12 k-points): 8 s on 16 vCPUs (AMD EPYC).", "Together these used 39 vCPU-minutes."]}}